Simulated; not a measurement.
{"formula": "FeRh4ZnGa2", "space_group": "P4/mmm", "property": "relaxed structure and formation energy", "method": {"name": "r²SCAN", "program": "dft", "known_error": "On magnetic metals in our tests, it missed measured formation enthalpies by 0.08 eV per atom and volumes by 2% on average. Its competing phases and elements may have used one too. Put on one zero, their energies agreed within 0.13 meV per atom in nine of ten, but about one magnetic run in fifty ended in another state."}, "notes": ["A learned potential took the relaxation's first steps, and DFT finished it. No distortion of lower symmetry was looked for, except any that an order of spins or orbitals brings, so the crystal may be unstable against one.", "The hull is built from a list of measured and predicted phases of these elements, in the same method. Most of those were relaxed by a learned potential and then loosely by DFT, which in a few left the potential's cell as it was.", "In our tests the cohesive energies of 22 transition metals missed by 0.4 eV per atom on average, and a compound carries its elements' errors in proportion.", "The states at the Fermi level are averaged over about 0.1 eV.", "A label such as Ga1 counts that element's sites, in the structure's order.", "Our list of phases has no other structure of this formula, so none was compared.", "r²SCAN puts the magnetic metals Cr, Fe and Co too low in energy beside many of their compounds, so one that has been made can seem unstable, most of all where that element is among its competing phases. In our tests, the formation energies of CoSb, Co₂P, Zr₂Co, HfCo₂, FeGe, FeSi and Cr₃Si lay about 0.1 to 0.2 eV per atom above measured ones, but those of Pt's alloys with Cr or Fe (CrPt₃, FePt, FePt₃ and Fe₃Pt) lay about as far below.", "r²SCAN can give a metal moments that are too large, or that the real one lacks, and can choose the wrong order."], "values": {"formation_energy_eV_per_atom": -0.625, "energy_above_hull_meV_per_atom": 0, "cohesive_energy_eV_per_atom": 4.82, "band_gap_eV": 0.0, "states_at_fermi_level_per_eV_per_atom": 0.15, "unenhanced_sommerfeld_coefficient_mJ_per_K2_per_mol_of_atoms": 0.36, "density_g_per_cm3": 10.45, "volume_Å3_per_atom": 13.36, "magnetic_order": "ferromagnetic", "kind_of_order_is_decided_in_this_method": true, "net_moment_μB_per_formula_unit": 4.55, "dimensions_of_bonding": 3, "is_polar": false, "nearest_neighbours_Å": {"Fe–Rh": 2.58, "Rh–Ga": 2.58, "Rh–Zn": 2.59}, "neighbours": {"Fe": "8 Rh at 2.58 Å and 6 Ga at 2.99 Å", "Rh": "2 Fe at 2.58 Å, 4 Ga (2 at 2.58 and 2 at 2.59 Å), 2 Zn at 2.59 Å and 6 Rh (1 at 2.97, 4 at 2.99 and 1 at 3.01 Å)", "Zn": "8 Rh at 2.59 Å and 6 Ga at 2.99 Å", "Ga1": "8 Rh at 2.59 Å, 4 Zn at 2.99 Å and 2 Fe at 2.99 Å", "Ga2": "8 Rh at 2.58 Å, 4 Fe at 2.99 Å and 2 Zn at 2.99 Å"}, "lowest_mixture_of_other_formulas": [{"formula": "Rh3ZnGa2", "space_group": "P-3m1", "share_of_atoms": 0.5, "formation_energy_eV_per_atom": -0.719, "structure_is_by_analogy": true}, {"formula": "Fe2Rh4ZnGa", "space_group": "P4/mmm", "share_of_atoms": 0.333, "formation_energy_eV_per_atom": -0.513, "structure_is_from": "OQMD"}, {"formula": "Rh2FeGa", "space_group": "Fm-3m", "share_of_atoms": 0.167, "formation_energy_eV_per_atom": -0.548, "structure_is_from": "the Materials Project"}], "energy_above_that_mixture_meV_per_atom": -3}, "structure": {"cell": {"a": 4.227, "c": 5.98}, "sites": [["Fe", "1a", 0, 0, 0], ["Rh", "4i", 0, 0.5, 0.2484], ["Zn", "1d", 0.5, 0.5, 0.5], ["Ga", "1b", 0, 0, 0.5], ["Ga", "1c", 0.5, 0.5, 0]], "relaxed_in": "r²SCAN", "before_relaxation": {"source": "a calculated one from the Open Quantum Materials Database", "space_group": "P4/mmm", "cell": {"a": 4.268, "c": 6.035}, "sites": [["Fe", "1a", 0, 0, 0], ["Rh", "4i", 0, 0.5, 0.2474], ["Zn", "1d", 0.5, 0.5, 0.5], ["Ga", "1b", 0, 0, 0.5], ["Ga", "1c", 0.5, 0.5, 0]]}}, "notes_on_the_results": {"notes": ["The formation energy is relative to ferromagnetic bcc Fe, fcc Rh, hcp Zn and α-Ga."]}, "run_times": {"relaxation_and_ground_state": ["The learned potential PET-OMat, first guess at the structure, which DFT may not use (8 atoms): 10 s on 4 vCPUs (AMD EPYC).", "r²SCAN single point, 10 runs: from 11 s (8 atoms, 96 k-points, spin-polarised) to 30 s (16 atoms, 200 k-points, spin-polarised, light settings) on 4 vCPUs, summing to 3.2 min.", "r²SCAN single point, 4 runs (spin-polarised): from 13 s (16 atoms, 250 k-points, light settings) to 19 s (32 atoms, 98 k-points, light settings) on 16 vCPUs (AMD EPYC), summing to 60 s.", "r²SCAN relaxation, 2 runs (8 atoms, spin-polarised): 10 s (360 k-points, 5 steps) and 12 s (810 k-points, 4 steps) on 16 vCPUs (AMD EPYC).", "r²SCAN single point (8 atoms, 392 k-points, spin-polarised, light settings): 33 s on 4 vCPUs (Intel Xeon).", "r²SCAN single point with band energies (8 atoms, 810 k-points, bands at 207 k-points, spin-polarised): 16 s on 16 vCPUs (AMD EPYC).", "Together these used 42 vCPU-minutes."]}}